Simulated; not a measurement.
{"formula": "Sr2CaAu4Sn3", "space_group": "P-4m2", "property": "optical response and colour of a metal", "method": {"name": "r²SCAN", "program": "dft", "known_error": "In our tests on 21 metals, its reflectance near 633 nm missed the measured one by 4 percentage points in the median, but by 19 to 28 in copper, TiN and AuAl₂, and in an earlier test by 38 in VN."}, "notes": ["The spectrum is that of independent particles, without local fields or spin–orbit coupling. The free electrons' damping isn't calculated, but taken as 0.1 eV. The transitions between bands are smeared by 0.1 eV, and their lifetimes, which would smooth peaks and dips, are left out.", "A reflectance is a flat surface's at normal incidence, and the colour is that of its mirror reflection in daylight. They and ε are means over polarisations. The film is free-standing and has that mean ε, and the sunlight is AM1.5G. The sphere is far smaller than the wavelength, and a value for a range is a mean over photon energy. The dip is the lowest clear local minimum from 390 to 750 nm, and its place is only rough.", "r²SCAN puts the filled d bands of Au too high, so any transitions from them begin too low, in a true metal by some tenths of an eV.", "The lowest plasmon is taken as the first energy at which ε₁ rises through zero with an ε₂ under 2, or under 5 if that zero is sharp. The strongest peak of energy loss can lie far higher. Over 8 eV ε₁ often grazes zero, so the plasmon can be many eV wide, and another zero could have counted. Its energy hasn't been tested against measurement."], "structure": {"cell": {"a": 4.748, "c": 11.542}, "sites": [["Sr", "2g", 0, 0.5, 0.2768], ["Ca", "1a", 0, 0, 0], ["Au", "1c", 0.5, 0.5, 0.5], ["Au", "1d", 0, 0, 0.5], ["Au", "2g", 0, 0.5, 0.8563], ["Sn", "1b", 0.5, 0.5, 0], ["Sn", "2g", 0, 0.5, 0.6252]], "relaxed_in": "r²SCAN", "starting_structure": "a calculated one from the Alexandria database"}, "values": {"unscreened_plasma_energy_of_free_electrons_eV": 3.97, "least_unscreened_plasma_energy_over_polarisations_eV": 3.9, "polarisation_of_plasmon_and_onset": "none, as they are those of the mean ε", "lowest_plasmon_eV": 11.63, "interband_onset_eV": null, "reflectance_percent": {"450 nm": 53, "550 nm": 54, "633 nm": 52, "650 nm": 51}, "permittivity_at_633_nm": {"ε1": 2.1, "ε2": 19}, "dip_in_reflectance": {"wavelength_nm": 690, "reflectance_percent": 50}, "interband_ε2": {"0.5 eV": 48, "0.75 eV": 32, "1 eV": 22, "1.25 eV": 19, "1.5 eV": 14, "2 eV": 19, "3 eV": 11, "5 eV": 5.1}, "colour_CIELAB": {"L*": 78, "a*": 0, "b*": 0, "C*": 1}, "sunlight_absorbed_by_an_opaque_piece_percent": 43, "daylight_through_a_10_nm_film_percent": 26, "width_of_hyperbolic_range_eV": 0.0, "absorption_of_a_small_sphere_in_water_um2_per_um3": {"400 to 700 nm": 19, "700 to 1350 nm": 7.2}, "mean_interband_ε2_from_800_to_2500_nm": 25}, "ground_state": {"method": "r²SCAN", "program": "dft", "energy_above_hull_meV_per_atom": 78, "magnetic_order": "none"}, "notes_on_the_results": {"notes": ["The free electrons' plasma energy is 3.97 eV (3.9 across c and 4.1 along c). The mean ε₁ first rises through zero at 1.63 eV, but with an ε₂ of 14 that is too damped to count as a plasmon. The lowest zero that is sharp, or has little loss, is the plasmon at 11.63 eV.", "Up to 8 eV, the mean ε₂ of the transitions between bands has local peaks of 18 at 2.0 eV and 5.6 at 4.7 eV. It is already over 1 at 0.3 eV, the lowest energy that is looked at, so no onset is given. A clear window, in which it stays under 1 just above the plasmon, is looked for only where the plasmon lies under 5 eV.", "At 633 nm, by axis, ε is 5.5 + 20i across c and −4.8 + 15i along c. Depending on the polarisation, it reflects 50% across c and 56% along c, a contrast of 6 points.", "Between 0.5 and 5 eV, a small sphere of it in water absorbs with its most prominent peak at 4.16 eV, where its cross-section for each volume is 87 μm² per μm³ and ε is −3.1 + 3.4i for the polarisation that absorbs most. The sphere's plasmon needs ε₁ near −3.5 and a small ε₂.", "From 1.31 eV to 2.27 eV, ε₁ is negative for one polarisation and positive for another, and that is the widest of several such stretches. But to count as hyperbolic it has to be larger in size than ε₂ in both, and no such range is 0.05 eV wide. Within that stretch it comes nearest at 1.80 eV, where ε is 7.4 + 16i across c and −6.9 + 13i along c."]}, "run_times": {"this_property": ["r²SCAN single point with independent-particle optics (10 atoms, 256 k-points, 128-point k-mesh for the optics, 163 bands, k·p interpolation between the k-points): 4.1 min on 4 vCPUs (Intel Xeon)."]}}